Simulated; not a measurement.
{"formula": "Cr3Mn3B8", "space_group": "Pmm2", "property": "relaxed structure and formation energy", "method": {"name": "r²SCAN", "program": "dft", "known_error": "On magnetic metals in our tests, it missed measured formation enthalpies by 0.08 eV per atom and volumes by 2% on average. Its competing phases and elements may have used any of our builds. Put on one zero, their energies agreed within 0.13 meV per atom in nine of ten, but about one magnetic run in fifty ended in another state."}, "notes": ["A learned potential took the relaxation's first steps, and DFT finished it. No distortion of lower symmetry was looked for, except any that an order of spins or orbitals brings, so the crystal may be unstable against one.", "The hull is built from a list of measured and predicted phases of these elements, in the same method. Most of those were relaxed by a learned potential and then loosely by DFT, which in a few left the potential's cell as it was.", "In our tests the cohesive energies of 22 transition metals missed by 0.4 eV per atom on average, and a compound carries its elements' errors in proportion.", "The states at the Fermi level are averaged over about 0.1 eV.", "A label such as Cr1 counts that element's sites, in the structure's order.", "Our list of phases has no other structure of this formula, so none was compared.", "The relaxed crystal is itself among the listed phases, one from the Materials Project.", "r²SCAN puts the magnetic metals Cr, Fe and Co too low in energy beside many of their compounds, so one that has been made can seem unstable, most of all where that element is among its competing phases. In our tests, the formation energies of CoSb, Co₂P, Zr₂Co, HfCo₂, FeGe, FeSi and Cr₃Si lay about 0.1 to 0.2 eV per atom above measured ones, but those of Pt's alloys with Cr or Fe (CrPt₃, FePt, FePt₃ and Fe₃Pt) lay about as far below.", "r²SCAN can give a metal moments that are too large, or that the real one lacks, and can choose the wrong order."], "structure": {"cell": {"a": 2.963, "b": 2.953, "c": 12.902}, "sites": [["Cr", "1a", 0, 0, 0], ["Cr", "1a", 0, 0, 0.3716], ["Cr", "1d", 0.5, 0.5, 0.5], ["Mn", "1b", 0, 0.5, 0.1838], ["Mn", "1c", 0.5, 0, 0.6842], ["Mn", "1d", 0.5, 0.5, 0.8721], ["B", "1a", 0, 0, 0.5437], ["B", "1a", 0, 0, 0.8267], ["B", "1b", 0, 0.5, 0.6193], ["B", "1b", 0, 0.5, 0.752], ["B", "1c", 0.5, 0, 0.1182], ["B", "1c", 0.5, 0, 0.251], ["B", "1d", 0.5, 0.5, 0.0435], ["B", "1d", 0.5, 0.5, 0.3261]], "relaxed_in": "r²SCAN", "before_relaxation": {"source": "a calculated one from the Materials Project", "space_group": "Pmm2", "cell": {"a": 2.948, "b": 2.955, "c": 12.933}, "sites": [["Cr", "1a", 0, 0, 0], ["Cr", "1a", 0, 0, 0.3721], ["Cr", "1d", 0.5, 0.5, 0.5001], ["Mn", "1b", 0, 0.5, 0.1854], ["Mn", "1c", 0.5, 0, 0.6849], ["Mn", "1d", 0.5, 0.5, 0.872], ["B", "1a", 0, 0, 0.5461], ["B", "1a", 0, 0, 0.8278], ["B", "1b", 0, 0.5, 0.6204], ["B", "1b", 0, 0.5, 0.7532], ["B", "1c", 0.5, 0, 0.1191], ["B", "1c", 0.5, 0, 0.2518], ["B", "1d", 0.5, 0.5, 0.0443], ["B", "1d", 0.5, 0.5, 0.3259]]}}, "values": {"formation_energy_eV_per_atom": -0.344, "energy_above_hull_meV_per_atom": 71, "cohesive_energy_eV_per_atom": 5.32, "band_gap_eV": 0.0, "states_at_fermi_level_per_eV_per_atom": 0.41, "unenhanced_sommerfeld_coefficient_mJ_per_K2_per_mol_of_atoms": 0.98, "density_g_per_cm3": 5.99, "volume_Å3_per_atom": 8.06, "magnetic_order": "ferromagnetic", "kind_of_order_is_decided_in_this_method": true, "net_moment_μB_per_formula_unit": 8.35, "dimensions_of_bonding": 3, "is_polar": true, "nearest_neighbours_Å": {"B–B": 1.71, "Cr–B": 2.13, "Mn–B": 2.14}, "neighbours": {"Cr1": "7 B (2 at 2.13, 4 at 2.17 and 1 at 2.24 Å), 6 Mn (4 at 2.66 and 2 at 2.79 Å) and 4 Cr (2 at 2.95 and 2 at 2.96 Å)", "Cr2 and Cr3": "7 B at 2.14 to 2.24 Å, 8 Cr at 2.67 to 2.96 Å and 2 Mn at 2.80 to 2.84 Å", "Mn1": "12 B (8 at 2.26, 2 at 2.34 and 2 at 2.36 Å), 4 Cr (2 at 2.79 and 2 at 2.84 Å) and 4 Mn (2 at 2.95 and 2 at 2.96 Å)", "Mn2": "12 B at 2.25 to 2.36 Å, 2 Cr at 2.80 Å and 6 Mn (2 at 2.84, 2 at 2.95 and 2 at 2.96 Å)", "Mn3": "7 B (2 at 2.14, 4 at 2.17 and 1 at 2.21 Å), 4 Cr at 2.66 Å and 6 Mn (2 at 2.84, 2 at 2.95 and 2 at 2.96 Å)", "B1 and B8": "2 B at 1.77 Å (113° apart), 5 Cr at 2.17 to 2.24 Å and 2 Mn at 2.34 to 2.36 Å", "B2": "2 B at 1.76 Å (114° apart), 6 Mn (4 at 2.17 and 2 at 2.36 Å) and 1 Cr at 2.24 Å", "B3, B5 and B6": "3 B at 1.71 to 1.77 Å, 2 Cr at 2.13 to 2.15 Å and 4 Mn at 2.25 to 2.26 Å", "B4": "3 B (1 at 1.71 and 2 at 1.76 Å) and 6 Mn (2 at 2.14 and 4 at 2.27 Å)", "B7": "2 B at 1.76 Å (114° apart), 4 Cr at 2.17 Å and 3 Mn (1 at 2.21 and 2 at 2.34 Å)"}, "lowest_mixture_of_other_formulas": [{"formula": "CrMnB3", "space_group": "Cmcm", "share_of_atoms": 0.714, "formation_energy_eV_per_atom": -0.403, "structure_is_from": "OQMD"}, {"formula": "CrB", "space_group": "I4_1/amd", "share_of_atoms": 0.143, "formation_energy_eV_per_atom": -0.424, "structure_is_from": "the Materials Project"}, {"formula": "MnB", "space_group": "Pnma", "share_of_atoms": 0.143, "formation_energy_eV_per_atom": -0.468, "structure_is_from": "the Materials Project"}], "energy_above_that_mixture_meV_per_atom": 71}, "notes_on_the_results": {"notes": ["The formation energy is relative to antiferromagnetic bcc Cr, antiferromagnetic δ-Mn (lower in r²SCAN than its usual form) and α-rhombohedral B."]}, "run_times": {"relaxation_and_ground_state": ["The learned potential PET-OMat, first guess at the structure, which DFT may not use (14 atoms): 10 s on 4 vCPUs (AMD EPYC).", "r²SCAN single point, 34 runs (14 atoms): from 18 s (288 k-points, light settings) to 60 s (288 k-points, spin-polarised, light settings) on 4 vCPUs (AMD EPYC), summing to 22 min.", "r²SCAN single point, 31 runs (spin-polarised): from 15 s (28 atoms, 144 k-points, light settings) to 64 s (28 atoms, 392 k-points) on 16 vCPUs (AMD EPYC), summing to 13 min.", "r²SCAN relaxation, 8 runs (spin-polarised): from 32 s (14 atoms, 288 k-points, 11 steps) to 83 s (28 atoms, 180 k-points, 6 steps) on 16 vCPUs (AMD EPYC), summing to 7.3 min.", "r²SCAN single point (14 atoms, 252 k-points, spin-polarised, light settings): 2.0 min on 4 vCPUs (AMD EPYC).", "r²SCAN single point with band energies (14 atoms, 784 k-points, bands at 354 k-points, spin-polarised): 49 s on 16 vCPUs (AMD EPYC).", "Together these used 7.2 vCPU-hours."]}}